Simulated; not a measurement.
{"formula": "Er3O2F5", "space_group": "Pnma", "property": "electronic permittivity and Born charges", "method": {"name": "HSE06 perturbation theory, with the ions held, on the structure from r²SCAN", "program": "our DFT code", "known_error": "In our tests of HSE06 on 19 crystals without moments, the electronic permittivity was typically 2% from the measured one, and at worst 35% too low, but no tested crystal had 4f in the core."}, "notes": ["The indices and the reflectance, at normal incidence, hold well below the gap and above the vibrations, and the polarisability is by Clausius and Mossotti's relation. A single permittivity is a mean over directions, and the single index and the reflectance follow from the mean electronic permittivity. The principal indices are listed lowest first, and the birefringence is their spread.", "Tensors have x along a and y in the plane of a and b, and a Born tensor is that of the atom at its site's listed position, with a row for each direction of the field. An element's sites are numbered in the structure's order.", "The structure's stability wasn't tested in HSE06.", "The remaining notes are on the crystal's structure and ground state.", "Er is calculated as trivalent, with its 4f electrons held in the core, so their moment and levels are left out. Its PAW file is pslibrary's, regenerated with an added f projector that was set by agreement with VASP.", "The gap in r²SCAN is usually too narrow, but the 4f levels that are left out, above all Pr's and Tb's, can really lie inside a wide gap, and make the real one narrower still."], "values": {"electronic_permittivity": 2.81, "refractive_index": 1.68, "principal_refractive_indices": [1.659, 1.662, 1.704], "birefringence": 0.045, "reflectance_below_the_gap": 0.064, "electronic_polarisability_Å3_per_formula_unit": 11.1, "electronic_permittivity_tensor": [[2.9, 0, 0], [0, 2.76, 0], [0, 0, 2.75]], "born_charges_e": [{"site": "Er1", "mean": 3.52, "tensor": [[3.77, 0, -0.03], [0, 3.33, 0], [-0.25, 0, 3.46]]}, {"site": "Er2", "mean": 3.69, "tensor": [[3.77, 0.06, -0.01], [0.1, 3.62, -0.31], [-0.22, -0.23, 3.67]]}, {"site": "O", "mean": -2.18, "tensor": [[-2.61, 0.18, -0.15], [0.19, -2.09, -0.06], [-0.18, -0.05, -1.83]]}, {"site": "F1", "mean": -1.31, "tensor": [[-1.29, 0, -0.4], [0, -1.0, 0], [-0.34, 0, -1.63]]}, {"site": "F2", "mean": -1.3, "tensor": [[-1.11, 0.05, -0.29], [0.08, -1.68, -0.39], [-0.22, -0.33, -1.11]]}, {"site": "F3", "mean": -1.31, "tensor": [[-1.29, -0.12, 0.45], [-0.09, -1.01, -0.19], [0.45, -0.23, -1.65]]}]}, "structure": {"cell": {"a": 5.557, "b": 16.897, "c": 5.294}, "sites": [["Er", "4c", 0.2383, 0.25, 0.0415], ["Er", "8d", 0.1737, 0.0972, 0.4622], ["O", "8d", 0.0378, 0.6684, 0.7973], ["F", "4c", 0.1134, 0.25, 0.6385], ["F", "8d", 0.115, 0.5137, 0.7158], ["F", "8d", 0.1646, 0.6261, 0.3269]], "relaxed_in": "r²SCAN", "starting_structure": "a calculated one from the Materials Project"}, "ground_state": {"method": "r²SCAN", "program": "our DFT code", "energy_above_hull_meV_per_atom": 0, "magnetic_order_without_4f_moments": "none"}, "run_times": {"this_property": ["Our DFT code, HSE06 single point (40 atoms, 9 k-points): 2.3 min on 16 vCPUs (Intel Xeon).", "Our DFT code, HSE06 DFPT permittivity and Born charges with their ground state (40 atoms, 9 k-points): 6.8 min on 32 vCPUs (Intel Xeon).", "Together these used 4.2 vCPU-hours."]}}